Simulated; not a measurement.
{"formula": "CdGe5Br12", "space_group": "C2/m", "property": "spin–orbit splittings at the band edges", "method": {"name": "r²SCAN with spin–orbit coupling", "program": "dft", "known_error": "In our tests on 11 semiconductors with no atom heavier than tellurium, r²SCAN's split-off energies were typically 5% under the measured ones (in Carrier and Wei, arXiv:cond-mat/0403409), while its gaps are usually too narrow, and its spin splittings have had only one test against measurement (Sakano et al., arXiv:1205.3005)."}, "notes": ["The bands, and so the gap, were made self-consistent with spin–orbit coupling, with no atom moved.", "The crystal has an inversion, which with time reversal keeps every level twofold, so no band's spins are split.", "Coordinates of k are in the reciprocal axes of the conventional cell.", "The remaining notes are on the crystal's structure and ground state.", "The gap of a halide in r²SCAN+rVV10 is typically 25 to 35% too narrow, by our tests."], "structure": {"cell": {"a": 6.911, "b": 11.971, "c": 12.858, "beta": 100.33}, "sites": [["Cd", "2a", 0, 0, 0], ["Ge", "2d", 0, 0.5, 0.5], ["Ge", "4g", 0, 0.3333, 0], ["Ge", "4h", 0, 0.1667, 0.5], ["Br", "4i", 0.1241, 0, 0.3726], ["Br", "4i", 0.288, 0, 0.8737], ["Br", "8j", 0.2072, 0.165, 0.1263], ["Br", "8j", 0.1241, 0.3333, 0.3725]], "relaxed_in": "r²SCAN+rVV10", "starting_structure": "a calculated one from the Alexandria database"}, "values": {"r²SCAN_gap_without_the_coupling_eV": 2.57, "r²SCAN_gap_with_the_coupling_eV": 2.53, "valence_top_at": "near k = (0, 0.08, 0)", "conduction_bottom_at": "zone-boundary point k = (0, 0, 0.5)", "valence_spin_splitting_meV": 0, "valence_spin_splitting_coefficient_α_eV_Å": 0, "conduction_spin_splitting_meV": 0, "conduction_spin_splitting_coefficient_α_eV_Å": 0}, "ground_state": {"method": "r²SCAN+rVV10", "program": "dft", "energy_above_hull_meV_per_atom": 15, "magnetic_order": "none"}, "notes_on_the_results": {"notes": ["Without the coupling, neither edge is a threefold level that lies clear of the other bands, so no split-off energy is given."]}, "run_times": {"this_property": ["r²SCAN single point (18 atoms, 24 k-points): 12 s on 4 vCPUs (Intel Xeon).", "r²SCAN single point (18 atoms, 105 k-points): 16 s on 16 vCPUs (Intel Xeon).", "r²SCAN single point with band energies, 2 runs (18 atoms, 24 k-points): 14 s (bands at 47 k-points) and 17 s (bands at 55 k-points) on 16 vCPUs (Intel Xeon).", "r²SCAN+SOC single point with band energies (18 atoms, 24 k-points, with a search for the band edges over many further k-points): 32 s on 16 vCPUs (Intel Xeon).", "Together these used 22 vCPU-minutes."]}}